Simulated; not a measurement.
{"formula": "Si", "space_group": "Fd-3m", "property": "the elastic constants, and the bulk, shear and Young's moduli", "method": {"name": "small strains, starting from the crystal as relaxed in vdW-DF3-opt2", "program": "VASP 6.6.1", "run_in": "vdW-DF3-opt2", "as_run": ["VASP strained the relaxed crystal, in vdW-DF3-opt2."], "in_general": "The cell is strained slightly along each independent direction, its atoms are relaxed, and the elastic constants are read from the stresses, in the ground state's own method and magnetic order. The moduli are Hill's means for a dense polycrystal at 0 K. They say how a perfect crystal gives at first, and nothing of when it yields or breaks. Our DFT code, VASP or ABINIT gives the forces and stresses, and our own scripts fit the constants to them. Outside our DFT code they also relax the atoms, and they correct VASP's stress for its cutoff."}, "notes": ["VASP strained the relaxed crystal, in vdW-DF3-opt2."], "structure": {"origin_choice": 2, "cell": {"a": 5.451}, "sites": [["Si", "8a", 0.125, 0.125, 0.125]], "relaxed_in": "vdW-DF3-opt2", "starting_structure": "a measured one from the Crystallography Open Database"}, "values": {"bulk_modulus_in_GPa": 91, "shear_modulus_in_GPa": 62, "Young's_modulus_in_GPa": 152}, "notes_on_the_results": {"notes": ["Elastic constants in GPa (atoms relaxed under strains of about 1%): C₁₁ = 154, C₁₂ = 59.5, C₄₄ = 75.0.", "A polycrystal, by Hill's mean: bulk modulus 91.0 GPa, shear modulus 62.3 GPa, Young's modulus 152 GPa, Poisson's ratio 0.22."]}, "run_times": {"this_calculation": ["The learned potential PET-OMat, finite-difference Hessian to precondition DFT's relaxation, 2 runs (2 atoms): 8 to 9 s each on 4 vCPUs (AMD EPYC).", "VASP, vdW-DF3-opt2 relaxation in a fixed cell for the elastic constants, 2 runs (2 atoms, 11×11×11 k-mesh): 28 s (2 steps) and 40 s (3 steps) on 16 vCPUs (AMD EPYC).", "Together these used 19 vCPU-minutes."]}}